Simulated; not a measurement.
{"formula": "Sc3AsO7", "space_group": "C222_1", "property": "band gap", "method": {"name": "HSE06, without phonons or spin–orbit coupling, but for the values that name the coupling", "program": "dft"}, "notes": ["Coordinates of k are in the reciprocal axes of the conventional cell."], "values": {"band_gap_eV": 5.07, "gap_type": "indirect", "valence_top_at": "zone-boundary point k = (0, 1, 0)", "conduction_bottom_at": "Γ", "least_direct_gap_eV": 5.28, "least_direct_gap_at": "Γ", "band_gap_with_spin_orbit_eV": 5.07}, "structure": {"cell": {"a": 6.989, "b": 9.729, "c": 6.885}, "sites": [["Sc", "4a", 0.0318, 0, 0], ["Sc", "8c", 0.2326, 0.268, 0.7546], ["As", "4a", 0.5018, 0, 0], ["O", "4b", 0, 0.1285, 0.25], ["O", "4b", 0, 0.5646, 0.25], ["O", "4b", 0, 0.8576, 0.25], ["O", "8c", 0.1806, 0.3718, 0.0362], ["O", "8c", 0.1964, 0.3775, 0.4708]], "relaxed_in": "r²SCAN", "starting_structure": "a calculated one from the Alexandria database"}, "ground_state": {"method": "r²SCAN", "program": "dft", "energy_above_hull_meV_per_atom": 18, "band_gap_eV": 3.85, "magnetic_order": "none"}, "notes_on_the_results": {"notes": ["Spin–orbit coupling doesn't change the gap in r²SCAN on this structure, and so is taken not to change HSE06's."], "on_the_method": {"known_error": "In our tests on crystals other than halides to which it gave 4 to 6 eV, HSE06 missed 14 measured band gaps by 0.4 eV on average, nearly always too narrow, and 28 edges of absorption by as much, either way."}}, "run_times": {"this_property": ["HSE06 single point with band energies (22 atoms, 36 k-points, bands at 4 k-points): 31 s on 16 vCPUs (AMD EPYC).", "r²SCAN+SOC single point with band energies (22 atoms, 48 k-points, with a search for the band edges over many further k-points): 61 s on 16 vCPUs (AMD EPYC).", "Together these used 25 vCPU-minutes.", "Of these, the runs added for a study of the band edges with spin–orbit coupling (methods run: r²SCAN+SOC) used 16 vCPU-minutes.", "A calculation may also rest on runs that weren't added for it."]}}